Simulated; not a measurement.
{"formula": "CuMg4O5", "space_group": "C2/m", "property": "relaxed structure and formation energy", "method": {"name": "r²SCAN", "program": "dft", "known_error": "On oxides and halides in our tests, it missed measured formation enthalpies by 0.07 eV per atom and volumes by 1% on average. Its competing phases and elements may have used any of our builds. Put on one zero, their energies agreed within 0.13 meV per atom in nine of ten, but about one magnetic run in fifty ended in another state."}, "notes": ["A learned potential took the relaxation's first steps, and DFT finished it. No distortion of lower symmetry was looked for, except any that an order of spins or orbitals brings, so the crystal may be unstable against one.", "The hull is built from a list of measured and predicted phases of these elements, in the same method. Most of those were relaxed by a learned potential and then loosely by DFT, which in a few left the potential's cell as it was.", "In our tests the cohesive energies of 22 transition metals missed by 0.4 eV per atom on average, and a compound carries its elements' errors in proportion.", "A label such as Mg1 counts that element's sites, in the structure's order.", "The formation energy is relative to fcc Cu, hcp Mg and O₂ molecules.", "Its gap is called direct or indirect in the zone of the magnetic cell, which is 4 times as large as the crystal's primitive cell and folds its bands.", "r²SCAN can choose the wrong magnetic order, or give one to a crystal that really has none."], "caution": "Some of these results are doubtful; see the notes after them.", "structure": {"cell": {"a": 15.136, "b": 4.151, "c": 3.013, "beta": 97.67}, "sites": [["Cu", "2a", 0, 0, 0], ["Mg", "4i", 0.2007, 0, 0.2177], ["Mg", "4i", 0.3995, 0, 0.3806], ["O", "2b", 0, 0.5, 0], ["O", "4i", 0.1038, 0, 0.6681], ["O", "4i", 0.2999, 0, 0.7848]], "relaxed_in": "r²SCAN", "before_relaxation": {"source": "a calculated one from the Alexandria database", "space_group": "Immm", "cell": {"a": 3.019, "b": 4.24, "c": 15.062}, "sites": [["Cu", "2a", 0, 0, 0], ["Mg", "4i", 0, 0, 0.2007], ["Mg", "4i", 0, 0, 0.401], ["O", "2d", 0.5, 0, 0.5], ["O", "4j", 0.5, 0, 0.1025], ["O", "4j", 0.5, 0, 0.3004]]}}, "values": {"formation_energy_eV_per_atom": -2.495, "energy_above_hull_meV_per_atom": 37, "cohesive_energy_eV_per_atom": 4.99, "band_gap_eV": 1.13, "gap_is_direct": false, "least_direct_gap_eV": 1.27, "density_g_per_cm3": 4.26, "volume_Å3_per_atom": 9.38, "magnetic_order": "antiferromagnetic", "kind_of_order_is_decided_in_this_method": true, "net_moment_μB_per_formula_unit": 0.0, "dimensions_of_bonding": 3, "is_polar": false, "nearest_neighbours_Å": {"Cu–O": 1.97, "Mg–O": 2.02}, "neighbours": {"Cu": "6 O (2 at 1.97, 2 at 2.08 and 2 at 2.38 Å) [CuO₆ octahedron, uneven bonds]", "Mg1": "6 O at 2.06 to 2.13 Å [MgO₆ octahedron]", "Mg2": "6 O at 2.02 to 2.25 Å [MgO₆ octahedron, uneven bonds, angles 86 to 94°]", "O1": "4 Mg (2 at 2.02 and 2 at 2.25 Å) and 2 Cu at 2.08 Å", "O2": "2 Cu at 1.97 and 2.38 Å and 4 Mg (1 at 2.06, 2 at 2.08 and 1 at 2.13 Å)", "O3": "6 Mg at 2.06 to 2.18 Å"}, "shortest_distances_of_other_pairs_Å": {"Cu–Mg": 2.9, "Mg–Mg": 2.93, "Cu–Cu": 3.01}, "lowest_mixture_of_other_formulas": [{"formula": "MgO", "space_group": "Fm-3m", "share_of_atoms": 0.8, "formation_energy_eV_per_atom": -2.973, "structure_is_from": "the Materials Project"}, {"formula": "CuO", "space_group": "C2/c", "share_of_atoms": 0.2, "formation_energy_eV_per_atom": -0.771, "structure_is_from": "the Materials Project"}], "energy_above_that_mixture_meV_per_atom": 37}, "notes_on_the_results": {"notes": ["The crystal's relaxation began in space group Immm with 10 atoms in the primitive cell, and didn't keep that symmetry.", "Through its 6 O, Cu shares edges with 2 Cu and 10 Mg, and corners with 2 Cu (Cu–O–Cu 180°) and 4 Mg. Through its 6 O, Mg1 shares edges with 1 Cu and 11 Mg, and corners with 2 Cu and 4 Mg (Mg–O–Mg 178 to 179°). Through its 6 O, Mg2 shares edges with 4 Cu and 8 Mg, and corners with 6 Mg (Mg–O–Mg 172 to 180°).", "Another structure of this formula, one from the Materials Project in space group I4/mmm, lies 1 meV per atom above the crystal, which counts as a tie, and has nearly the same volume.", "Against the structure on which the magnetic orders were first compared, the lowest one's relaxation strains the crystal by up to 4.4% and shifts atoms by up to 0.19 Å.", "Without a U, the gap in r²SCAN of a compound with moments on an open d shell can be several times too narrow."]}, "run_times": {"relaxation_and_ground_state": ["The learned potential PET-MAD, first guess at the structure, which DFT may not use (10 atoms): 14 s on 4 vCPUs (AMD EPYC).", "r²SCAN single point, 7 runs: from 8 s (10 atoms, 96 k-points, spin-polarised) to 17 s (20 atoms, 120 k-points, spin-polarised, light settings) on 4 vCPUs (AMD EPYC), summing to 82 s.", "r²SCAN single point, 10 runs (spin-polarised): from 5 s (20 atoms, 100 k-points, light settings) to 46 s (40 atoms, 100 k-points, light settings) on 16 vCPUs (AMD EPYC), summing to 3.0 min.", "r²SCAN relaxation, 5 runs (spin-polarised): from 12 s (10 atoms, 400 k-points, 6 steps) to 96 s (40 atoms, 60 k-points, 11 steps) on 16 vCPUs (AMD EPYC), summing to 3.8 min.", "r²SCAN single point with band energies, 2 runs (40 atoms, 120 k-points, spin-polarised): 56 s (bands at 75 k-points) and 78 s (bands at 125 k-points) on 16 vCPUs (AMD EPYC).", "Together these used 2.5 vCPU-hours."]}}